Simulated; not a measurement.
{"material": "amorphous SiO₂/largely crystalline HfO₂ with an oxide layer of 75% Nb and 25% Al", "family": "dipole layers between amorphous silica and largely crystalline hafnia", "design": {"dopant": "Nb", "codopant": "Al", "share": 25}, "added_cations_1e14_per_cm2": {"Al": 1.81, "Nb": 5.44}, "method": "Learned potentials made this structure. NEP89 quenched the two films, and PET-MAD relaxed them, and then, with every mass set to 25 u, melted the middle of the stack at 5000 K, held it at 3200 K for 4.5 ps, cooled it to 1400 K in 9 ps and then to 100 K, and relaxed it. r²SCAN at 500 eV (PAW, Γ point, dipole correction) then relaxed it for up to 12 steps, towards 0.12 eV/Å. Atoms tagged 0 stayed where the potentials put them, and those tagged 2 moved as one body. The undoped stacks' and crystalline oxides' values were calculated beforehand in the DFT code, with the same PAW files. A threshold shift is the vacuum step of a blank, which is the same stack with a layer of HfO₂, less this stack's.", "check_against_measurements": "This method missed its check: for six elements, differences between mean shifts were 0.32 V off, where 0.25 was allowed and predicting no change gives 0.44. That supports a large change's direction, and not its size. The other quantities are unchecked. Measured with Al alone, in other stacks: +40 mV for each 10¹⁴/cm² (Suarez-Segovia et al., IEEE Electron Device Letters), and +0.12 V for 0.56 nm of its oxide (Zheng et al., IEEE Transactions on Electron Devices, 2022). No measured shift was compared for Nb.", "limits": "There is no silicon channel, gate metal or fixed charge, and the layer was put at the interface by hand. The potentials have no explicit long-range electrostatics. PET-MAD's energies favour large dipoles more than r²SCAN's do, so it probably exaggerates differences between layers. The slab's free faces can set its gap. The melt's height is fixed by an assumed volume for each oxide, which the added thickness mostly repeats.", "note": "This is one small glass. Its step scatters from glass to glass by 0.6 to 1.2 V, depending on the layer, so only the mean of many is a prediction. A state's shares are as the DFT code divides it among the atoms, and another division would give other shares.", "zero_of_the_shifts": "The blank only adds HfO₂ to HfO₂, which should shift nothing, yet its vacuum step lies 0.26 ± 0.05 V from that of the stack with no layer, for an unknown cause. So the zero of these shifts is unsure by about that much, and those from the blank were mostly more negative than the measured ones. This layer's mean shift is negative from the blank and positive from the stack with no layer, so the calculation doesn't show which way it moves a threshold.", "threshold_shift_of_all_cells_V": {"mean": -0.023, "standard_error": 0.067, "cells": 127, "mean_from_the_stack_with_no_layer": 0.238}, "r2SCAN": {"vacuum_step_hafnia_less_silica_eV": -1.726, "slab_gap_eV": 3.785, "highest_filled_state_shares": {"O": 0.95, "Si": 0.0, "Hf": 0.03, "Al": 0.0, "Nb": 0.01}, "lowest_empty_state_shares": {"O": 0.32, "Si": 0.01, "Hf": 0.02, "Al": 0.0, "Nb": 0.64}, "threshold_shift_V": 0.581, "largest_force_left_eV_per_angstrom": 0.103, "dopants": {"Al": {"effective_coordination_number": 4.9, "oxygen_bond_angstrom": 1.839, "share_of_its_oxygens_on_Si": 0.0, "share_of_its_oxygens_on_Hf": 0.9}, "Nb": {"effective_coordination_number": 4.19, "oxygen_bond_angstrom": 1.878, "share_of_its_oxygens_on_Si": 0.14, "share_of_its_oxygens_on_Hf": 0.59}}, "Si_O_Si_bridges": 46, "oxygens_on_one_Si": 4, "O_O_bonds": 0}, "structure_from_the_learned_potentials": {"cell_angstrom": [10.5, 10.5, 30.0], "elements": "O O O O O O O O O Si O O Si Si O Si Si Si O O O O O O O Si O O O O O Si O O O O O O O O O O Si Si Si O Si O O O Si O O O Si Si O O Si Si Si O Si O Si Si O O Si O Si Si O Hf O O Hf Hf Hf O O Hf Hf O O O O Hf O O O O Hf Hf Hf Hf Hf O O O O Hf Hf O O O Hf O Hf O O O Hf Hf O O Hf O O Hf O Hf O O O Hf Hf O O O O O O Hf O O O O O O O O O O O O Al O O O Al O O O O Nb O Nb Nb Nb O O O O O Nb O O Nb O", "tags": "01101110110101000101001000100111001000011100110111111101000100000100111121112212122111121122111111222112222212221121222222121221111122122212111111111111111111111111111111", "positions_angstrom": [[2.528, 2.356, 8.027], [2.435, 7.964, 11.294], [9.554, 0.347, 10.764], [9.384, 2.866, 5.754], [0.765, 3.269, 17.41], [0.595, 4.15, 11.997], [5.242, 3.987, 15.275], [5.701, 1.542, 8.412], [4.607, 1.746, 10.822], [2.386, 8.576, 9.778], [9.777, 0.232, 6.024], [9.416, 5.305, 10.14], [1.121, 2.605, 8.801], [9.584, 0.466, 12.373], [4.651, 5.591, 5.484], [5.046, 5.304, 8.639], [5.757, 1.38, 6.799], [10.092, 9.599, 9.92], [10.267, 6.33, 7.84], [6.887, 1.044, 15.486], [6.161, 8.542, 8.142], [0.676, 4.146, 8.644], [4.674, 8.055, 12.677], [8.3, 8.687, 6.472], [2.06, 7.514, 8.625], [2.782, 2.344, 6.408], [3.286, 10.314, 11.989], [6.246, 7.569, 5.699], [6.214, 5.723, 7.607], [9.55, 8.244, 10.643], [1.21, 9.679, 9.789], [9.733, 5.023, 11.714], [2.756, 3.814, 5.72], [6.211, 10.37, 6.325], [7.072, 2.414, 10.666], [10.495, 1.789, 7.96], [9.468, 9.701, 8.478], [2.093, 6.323, 6.315], [4.251, 1.66, 6.186], [3.86, 9.106, 9.368], [1.126, 2.173, 10.328], [6.079, 8.881, 10.67], [6.706, 8.83, 6.645], [8.045, 3.649, 6.341], [3.21, 8.759, 12.479], [4.463, 1.383, 13.621], [3.29, 5.213, 6.303], [9.596, 9.401, 12.941], [0.352, 1.434, 12.737], [4.905, 6.662, 9.557], [3.78, 1.361, 12.152], [5.397, 3.989, 9.51], [6.227, 10.014, 13.177], [9.729, 6.478, 12.5], [1.117, 7.121, 7.354], [7.602, 2.717, 12.178], [1.428, 1.684, 5.76], [7.371, 4.934, 5.512], [9.78, 4.975, 8.606], [1.124, 2.607, 11.889], [6.162, 5.963, 6.001], [6.855, 2.518, 6.364], [9.676, 9.382, 6.908], [8.59, 4.231, 7.78], [10.389, 1.69, 6.328], [5.253, 8.266, 9.425], [3.717, 4.89, 7.833], [0.492, 8.458, 6.662], [6.142, 8.676, 12.272], [8.587, 4.008, 12.18], [5.687, 2.412, 9.81], [9.1, 7.978, 12.189], [3.542, 9.103, 24.516], [7.126, 3.009, 15.279], [1.813, 0.265, 18.936], [7.936, 7.818, 15.429], [1.793, 2.702, 24.085], [1.794, 7.952, 24.083], [1.734, 1.553, 20.461], [7.045, 6.662, 24.452], [4.874, 7.906, 18.201], [3.542, 5.288, 22.985], [5.293, 7.951, 24.084], [4.262, 1.298, 16.122], [0.206, 8.253, 16.068], [5.21, 8.925, 15.448], [5.19, 5.405, 18.94], [0.047, 0.038, 22.985], [10.476, 8.042, 20.583], [3.45, 5.52, 20.718], [0.041, 3.853, 24.509], [5.292, 9.418, 22.696], [3.466, 9.463, 18.892], [5.405, 1.439, 20.408], [5.266, 6.876, 20.283], [0.089, 9.478, 19.054], [6.862, 4.245, 18.984], [1.431, 5.611, 18.62], [0.044, 6.664, 24.452], [3.544, 1.413, 24.458], [1.794, 4.167, 22.694], [1.563, 5.045, 16.593], [0.127, 4.112, 19.337], [8.796, 9.422, 22.692], [1.795, 1.44, 22.504], [8.796, 6.693, 22.498], [8.793, 2.7, 24.078], [0.044, 9.105, 24.509], [8.798, 1.469, 20.407], [7.04, 3.851, 24.505], [5.29, 1.439, 22.498], [7.044, 1.412, 24.449], [8.782, 6.797, 20.287], [1.749, 6.904, 20.294], [5.293, 6.69, 22.5], [6.997, 5.608, 20.832], [5.292, 2.701, 24.079], [8.793, 4.17, 22.69], [8.799, 1.442, 22.496], [0.043, 5.287, 22.983], [1.796, 6.689, 22.5], [7.044, 0.035, 22.983], [0.09, 0.21, 20.818], [3.543, 3.854, 24.511], [6.982, 3.489, 17.198], [7.042, 5.287, 22.983], [3.543, 0.036, 22.989], [0.122, 5.526, 20.857], [2.251, 3.768, 15.139], [3.544, 0.536, 20.821], [3.59, 8.119, 20.462], [7.173, 2.695, 20.3], [1.796, 9.416, 22.692], [8.795, 7.954, 24.08], [7.06, 0.216, 20.908], [3.543, 6.662, 24.455], [0.044, 1.412, 24.455], [5.291, 4.168, 22.689], [8.822, 5.104, 19.092], [7.044, 9.103, 24.509], [4.862, 3.0, 19.396], [9.113, 2.64, 15.405], [7.504, 7.81, 12.473], [7.042, 8.038, 20.086], [2.585, 6.67, 15.97], [9.153, 2.493, 18.586], [7.06, 9.665, 19.325], [2.953, 9.482, 16.837], [7.113, 9.262, 17.546], [10.391, 0.292, 17.09], [3.666, 4.306, 19.268], [6.589, 3.115, 13.34], [7.276, 6.407, 17.35], [3.354, 4.152, 17.444], [8.709, 10.365, 19.157], [6.209, 7.924, 16.827], [10.448, 2.704, 20.733], [9.925, 2.014, 16.951], [3.818, 3.119, 15.911], [5.426, 0.2, 14.81], [2.656, 2.506, 12.344], [5.373, 10.415, 19.071], [2.189, 3.325, 19.732], [10.13, 5.578, 16.17], [8.305, 1.355, 12.755], [2.019, 8.398, 15.726], [2.401, 8.752, 13.888], [1.743, 8.239, 18.748], [9.106, 7.094, 16.61], [9.364, 7.786, 18.399]]}, "structure_after_r2SCAN": {"cell_angstrom": [10.5, 10.5, 30.0], "elements": "O O O O O O O O O Si O O Si Si O Si Si Si O O O O O O O Si O O O O O Si O O O O O O O O O O Si Si Si O Si O O O Si O O O Si Si O O Si Si Si O Si O Si Si O O Si O Si Si O Hf O O Hf Hf Hf O O Hf Hf O O O O Hf O O O O Hf Hf Hf Hf Hf O O O O Hf Hf O O O Hf O Hf O O O Hf Hf O O Hf O O Hf O Hf O O O Hf Hf O O O O O O Hf O O O O O O O O O O O O Al O O O Al O O O O Nb O Nb Nb Nb O O O O O Nb O O Nb O", "tags": "01101110110101000101001000100111001000011100110111111101000100000100111121112212122111121122111111222112222212221121222222121221111122122212111111111111111111111111111111", "positions_angstrom": [[2.528, 2.356, 8.027], [2.448, 7.943, 11.297], [9.557, 0.334, 10.759], [9.384, 2.866, 5.754], [0.764, 3.184, 17.472], [0.637, 4.138, 11.988], [5.242, 3.9, 15.355], [5.701, 1.542, 8.412], [4.613, 1.723, 10.83], [2.398, 8.566, 9.783], [9.777, 0.232, 6.024], [9.419, 5.292, 10.143], [1.121, 2.605, 8.801], [9.594, 0.447, 12.367], [4.651, 5.591, 5.484], [5.046, 5.304, 8.639], [5.757, 1.38, 6.799], [10.108, 9.593, 9.915], [10.267, 6.33, 7.84], [6.892, 0.989, 15.52], [6.161, 8.542, 8.142], [0.676, 4.146, 8.644], [4.702, 8.001, 12.663], [8.3, 8.687, 6.472], [2.06, 7.514, 8.625], [2.782, 2.344, 6.408], [3.32, 10.276, 12.033], [6.246, 7.569, 5.699], [6.214, 5.723, 7.607], [9.583, 8.23, 10.635], [1.226, 9.676, 9.797], [9.765, 4.999, 11.706], [2.756, 3.814, 5.72], [6.211, 10.37, 6.325], [7.063, 2.414, 10.696], [10.495, 1.789, 7.96], [9.468, 9.701, 8.478], [2.093, 6.323, 6.315], [4.251, 1.66, 6.186], [3.873, 9.101, 9.386], [1.145, 2.16, 10.324], [6.106, 8.863, 10.671], [6.706, 8.83, 6.645], [8.045, 3.649, 6.341], [3.239, 8.712, 12.491], [4.524, 1.364, 13.632], [3.29, 5.213, 6.303], [9.62, 9.381, 12.93], [0.358, 1.42, 12.729], [4.909, 6.658, 9.562], [3.812, 1.328, 12.174], [5.393, 3.982, 9.509], [6.236, 9.967, 13.188], [9.762, 6.455, 12.49], [1.117, 7.121, 7.354], [7.625, 2.701, 12.199], [1.428, 1.684, 5.76], [7.371, 4.934, 5.512], [9.78, 4.975, 8.606], [1.15, 2.586, 11.886], [6.162, 5.963, 6.001], [6.855, 2.518, 6.364], [9.676, 9.382, 6.908], [8.59, 4.231, 7.78], [10.389, 1.69, 6.328], [5.267, 8.258, 9.43], [3.717, 4.89, 7.833], [0.492, 8.458, 6.662], [6.166, 8.639, 12.271], [8.64, 3.963, 12.174], [5.687, 2.405, 9.818], [9.131, 7.956, 12.176], [3.55, 9.006, 24.578], [7.142, 2.952, 15.327], [1.836, 0.164, 18.987], [7.961, 7.696, 15.458], [1.801, 2.605, 24.148], [1.801, 7.854, 24.146], [1.747, 1.441, 20.521], [7.052, 6.565, 24.515], [4.891, 7.815, 18.254], [3.55, 5.19, 23.048], [5.301, 7.853, 24.147], [4.234, 1.184, 16.126], [0.235, 8.174, 16.122], [5.262, 8.858, 15.484], [5.188, 5.316, 18.984], [0.054, -0.06, 23.047], [10.488, 7.939, 20.651], [3.464, 5.411, 20.784], [0.048, 3.756, 24.572], [5.3, 9.32, 22.758], [3.48, 9.354, 18.944], [5.415, 1.34, 20.471], [5.279, 6.773, 20.336], [0.107, 9.37, 19.109], [6.855, 4.137, 19.056], [1.47, 5.5, 18.693], [0.052, 6.566, 24.514], [3.552, 1.316, 24.52], [1.801, 4.069, 22.756], [1.585, 4.956, 16.656], [0.138, 4.001, 19.413], [8.803, 9.324, 22.754], [1.803, 1.343, 22.566], [8.804, 6.595, 22.56], [8.801, 2.603, 24.141], [0.052, 9.007, 24.572], [8.811, 1.35, 20.464], [7.048, 3.754, 24.568], [5.298, 1.341, 22.56], [7.052, 1.314, 24.511], [8.799, 6.695, 20.333], [1.763, 6.798, 20.357], [5.301, 6.592, 22.563], [7.0, 5.505, 20.887], [5.299, 2.604, 24.142], [8.8, 4.072, 22.753], [8.806, 1.344, 22.558], [0.05, 5.189, 23.046], [1.803, 6.591, 22.563], [7.051, -0.062, 23.046], [0.107, 0.103, 20.872], [3.551, 3.757, 24.574], [6.989, 3.39, 17.268], [7.05, 5.189, 23.046], [3.551, -0.061, 23.052], [0.134, 5.422, 20.916], [2.247, 3.688, 15.194], [3.558, 0.442, 20.889], [3.61, 8.019, 20.522], [7.19, 2.578, 20.357], [1.804, 9.318, 22.754], [8.802, 7.856, 24.143], [7.064, 0.105, 20.967], [3.551, 6.564, 24.518], [0.051, 1.315, 24.518], [5.298, 4.071, 22.752], [8.831, 4.988, 19.165], [7.051, 9.005, 24.571], [4.884, 2.921, 19.487], [9.121, 2.579, 15.474], [7.537, 7.783, 12.463], [7.05, 7.935, 20.142], [2.605, 6.578, 16.029], [9.168, 2.371, 18.653], [7.063, 9.556, 19.382], [2.97, 9.363, 16.885], [7.133, 9.156, 17.602], [10.404, 0.203, 17.168], [3.665, 4.206, 19.329], [6.65, 3.12, 13.391], [7.295, 6.333, 17.405], [3.357, 4.023, 17.504], [8.717, 10.238, 19.228], [6.216, 7.83, 16.876], [10.459, 2.592, 20.8], [9.933, 1.925, 17.012], [3.813, 3.012, 15.945], [5.441, 0.136, 14.832], [2.671, 2.46, 12.368], [5.388, 10.32, 19.125], [2.205, 3.217, 19.812], [10.146, 5.49, 16.247], [8.307, 1.319, 12.757], [2.049, 8.301, 15.749], [2.448, 8.666, 13.913], [1.76, 8.134, 18.82], [9.137, 7.021, 16.651], [9.388, 7.672, 18.465]]}, "run_times": ["melt and quench of 2 cells with the learned potential PET-MAD, 64 runs (170 atoms): 2,141 to 6,332 s each on 4 vCPUs (AMD EPYC, Intel Xeon).", "r²SCAN relaxation, 128 runs (170 atoms): 119 to 1,205 s each on 16 vCPUs (AMD EPYC, Intel Xeon).", "HSE06 single point, 4 runs (170 atoms): 407 to 812 s each on 16 vCPUs (AMD EPYC)."]}